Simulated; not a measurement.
{"formula": "Y8Co5", "space_group": "P2_1/c", "property": "Bader charges", "method": {"name": "r²SCAN, with Bader's analysis of the density", "program": "our DFT code", "known_error": "In our tests on over 100 crystals, our DFT code's and VASP's mean charges of an element differed by 0.01 e in the median, and by about 0.3 e at most, in perchlorates, where our DFT code's match a calculation with all the electrons."}, "notes": ["Sites are numbered by element in the order of the structure's list, and are given only where an element's atoms differ by 0.05 e or more.", "A Bader charge is not an oxidation state: in a salt it's usually smaller, and in an alloy it also counts how the atoms share the space.", "Our own script averages the atoms' charges, and gives any maximum of the density on a bond between two like atoms of a non-metal or metalloid to those atoms.", "Electrons between the atoms, as in an electride, count as an atom's unless the density has a maximum there.", "The remaining notes are on the crystal's structure and ground state.", "r²SCAN puts the magnetic metals Cr, Fe and Co too low in energy beside many of their compounds, so one that has been made can seem unstable, most of all where that element is among its competing phases.", "r²SCAN can give a metal moments that are too large, or that the real one lacks, and can choose the wrong order."], "values": {"mean_charges_e": {"Y": 1.19, "Co": -1.9}, "charges_of_unlike_sites_e": {"Y1": 1.17, "Y2": 1.19, "Y3": 1.32, "Y4": 0.96, "Y5": 1.38, "Y6": 1.23, "Y7": 1.07, "Y8": 1.2, "Co1": -2.11, "Co2": -1.46, "Co3": -1.66, "Co4": -2.15, "Co5": -2.12}, "mean_basin_volumes_Å3": {"Y": 21.2, "Co": 28.2}}, "structure": {"cell": {"a": 7.119, "b": 7.251, "c": 24.562, "beta": 101.61}, "sites": [["Y", "4e", -0.0025, 0.1807, 0.1656], ["Y", "4e", 0.134, 0.0157, 0.5651], ["Y", "4e", 0.1798, 0.6899, 0.197], ["Y", "4e", 0.2246, 0.1573, 0.9431], ["Y", "4e", 0.3269, 0.1807, 0.8002], ["Y", "4e", 0.307, 0.5438, 0.5828], ["Y", "4e", 0.3571, 0.686, 0.9626], ["Y", "4e", 0.478, 0.6754, 0.8249], ["Co", "4e", 0.0173, 0.6432, 0.4834], ["Co", "4e", 0.1273, 0.5216, 0.7734], ["Co", "4e", 0.1724, 0.0517, 0.364], ["Co", "4e", 0.3435, 0.0265, 0.2188], ["Co", "4e", 0.4839, 0.1079, 0.4051]], "relaxed_in": "r²SCAN", "starting_structure": "a measured one from the Crystallography Open Database"}, "ground_state": {"method": "r²SCAN", "program": "our DFT code", "energy_above_hull_meV_per_atom": 42, "magnetic_order": "antiferromagnetic"}, "run_times": {"this_property": ["Our DFT code, r²SCAN single point with Bader charges (52 atoms, 84 k-points, spin-polarised): 14 min on 32 vCPUs (AMD EPYC)."]}}